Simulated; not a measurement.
{"formula": "RbPuSnCl6", "space_group": "P312", "property": "refractive index and optical absorption", "method": {"name": "r²SCAN+rVV10 by independent particles, moved to HSE06's gap, without excitons, local fields, phonons or spin–orbit coupling", "program": "dft", "known_error": "We have no test on magnets, and in our tests on 54 other crystals with direct gaps over 1.2 eV, it missed the refractive index measured below the gap by 3% on average."}, "notes": ["Spin–orbit coupling, which is left out, splits a partly filled f shell, and may change the gap and this spectrum markedly.", "The onsets share the error of HSE06's gap. We have no test on such magnets, and in our tests on four magnetic dioxides of actinides HSE06 missed the measured gap by 0.3 eV on average.", "Coordinates of k are in the reciprocal axes of the conventional cell.", "The remaining notes are on the crystal's structure and ground state.", "A partly filled 5f shell has several states in r²SCAN, and a calculation can end in one that is up to 0.1 eV per atom above the lowest, with another gap and another ranking of the magnetic orders.", "r²SCAN puts the filled 5f levels of plutonium too high and the empty ones too low, so the real gap may be much wider than r²SCAN's, as it was by 1.5 to 2 eV in our tests of three dioxides.", "With spin–orbit coupling a gap in r²SCAN+rVV10 is usually too narrow, so it needn't be nearer the real one than the gap without.", "r²SCAN+rVV10 can choose the wrong magnetic order, or give one to a crystal that really has none."], "caution": "Some of these results are doubtful; see the notes after them.", "structure": {"cell": {"a": 7.354, "c": 6.536}, "sites": [["Rb", "1a", 0, 0, 0], ["Pu", "1d", "1/3", "2/3", 0.5], ["Sn", "1f", "2/3", "1/3", 0.5], ["Cl", "6l", 0.0108, 0.3769, 0.2664]], "relaxed_in": "r²SCAN+rVV10", "starting_structure": "a calculated one from the Alexandria database"}, "values": {"refractive_index_at_long_wavelengths": 1.71, "electronic_permittivity": 2.91, "refractive_index_at_589_nm": 1.73, "refractive_index_at_589_nm_by_polarisation": {"across c": 1.75, "along c": 1.7}, "birefringence_at_long_wavelengths": 0.053, "birefringence_at_589_nm": 0.059, "abbe_number": 37, "onset_of_direct_absorption_at_1_per_μm_eV": 4.81, "onset_above_band_gap_eV": 1.37, "onset_of_direct_absorption_at_10_per_μm_eV": 5.97, "direct_absorption_at_589_nm_per_μm": 0, "efficiency_of_an_ideal_solar_cell_0.5_μm_thick_by_direct_absorption_percent": 0.2}, "ground_state": {"method": "r²SCAN+rVV10", "program": "dft", "energy_above_hull_meV_per_atom": 74, "magnetic_order": "ferromagnetic", "kind_of_order_is_decided_in_this_method": false}, "notes_on_the_results": {"notes": ["Every transition is moved up by 2.29 eV, which makes the least direct gap 3.44 eV, as in HSE06. That is also its band gap.", "The transition across r²SCAN+rVV10's least direct gap, at a point near k = (0.56, −0.28, 0.08), is forbidden or nearly so: its Kane energy 2|p|²/m is under 0.01 eV. No transition at that point up to 3.0 eV higher has a mean Kane energy of 1 eV.", "Direct absorption that is under 1 per μm, but can still matter in a thick piece, begins at the least direct gap of 3.44 eV.", "Some polarisation reaches 1 per μm at 3.69 eV, but from 4.07 to 4.80 eV none does, and only at 5.68 eV do they all. By axis, it is first reached at 3.70 eV across c and 5.67 eV along c. In between, the strongest absorption falls back to 0.00 per μm, at 4.56 eV.", "Up to 10 eV, the mean ε₂, smoothed by 0.1 eV, has peaks of 0.13 at 4.9 eV, 4.9 at 7.1 eV and 5.0 at 9.0 eV.", "The shift exceeds the gap that it corrects, so the strength of the absorption near the edge is uncertain. Where that absorption is strong, the index is uncertain too, even at long wavelengths. In a magnet one shift for all transitions is crude, and those within an ion's own shell, which colour many such crystals, are missing. Its magnetic order, with its orbitals, has less symmetry than the given structure, and so adds to any difference between polarisations. Domains, or warmth, would average that part out. With Pu, spin–orbit coupling could lower the edge by anything from almost nothing to about 1.2 eV, and no value from this spectrum is corrected for that. If p, d or f levels of Pu form a band edge, spin–orbit coupling mixes them, which can brighten a weak or forbidden transition, though not one that parity forbids, and can shrink the spread between polarisations. r²SCAN+rVV10 misplaces the f levels of Pu, so the transitions from or to them are unreliable.", "The order of its spins splits polarisations that the given structure makes alike, so the spread of the onsets is unsure, and the birefringence may owe something to that order.", "A weaker band lies below the main absorption, and the onset at 1 per μm may be either's.", "The remaining notes are on the crystal's structure and ground state.", "The ground state's moments on plutonium are the spins alone, without the orbital moments that spin–orbit coupling brings. The real moments on plutonium, and their order, may be quite different, or they may vanish.", "The magnetic order is undecided, since the lowest states are too close to rank with confidence.", "A distortion to a lower symmetry strains the crystal by up to 1.3% and shifts atoms by up to 0.07 Å, which is averaged out in the structure that is given."]}, "run_times": {"this_property": ["HSE06 single point with band energies, 2 runs (9 atoms, 36 k-points, bands at 5 k-points, spin-polarised): 6.0 to 7.1 min each on 16 vCPUs.", "PBEsol+U single point, 2 runs (9 atoms, 8 k-points, spin-polarised): 11 to 18 s each on 4 vCPUs (Intel Xeon).", "PBEsol+U search for the lowest filling of the orbitals (9 atoms, 8 k-points, spin-polarised, light settings): 62 s on 4 vCPUs (Intel Xeon).", "r²SCAN+rVV10 single point with independent-particle optics, 2 runs (9 atoms, 120 k-points, spin-polarised): 2.3 min (1 k-point for the optics, 28 empty bands) and 6.8 min (65 empty bands, k·p interpolation between the k-points) on 16 vCPUs (Intel Xeon).", "Together these used 6.0 vCPU-hours."]}}